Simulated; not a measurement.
{"formula": "AgFeCr2O8", "space_group": "P-3m1", "property": "magnetic ground state among collinear orders", "method": {"name": "r²SCAN+U (U = 2.5 eV on Fe and 1 eV on Cr)", "program": "dft", "known_error": "On oxides and halides with a U in our tests, it told rightly whether a magnet has a net moment or is an antiferromagnet in 158 of 184, missed measured ordered moments by 0.3 μB on average, and gave an order to 10 of 11 that really have none. Its competing phases and elements may have used one too. Put on one zero, their energies agreed within 0.13 meV per atom in nine of ten, but about one magnetic run in fifty ended in another state."}, "notes": ["The moments are spins alone, and a site's is that within a sphere whose radius is about 0.4 of its atom's shortest bond.", "A label such as O2 counts that element's sites, in the structure's order.", "In our tests on oxides, the gap in r²SCAN with a U missed measured ones by 0.5 eV on average, and was about as often too wide as too narrow."], "caution": "Some of these results are doubtful; see the notes after them.", "values": {"magnetic_order": "ferromagnetic", "kind_of_order_is_decided_in_this_method": false, "net_moment_μB_per_formula_unit": 5.0, "magnetisation_T": 0.36, "site_moments_μB": {"Fe": 4.0, "Cr": 0.06, "O2": 0.07}, "list_of_orders": [{"order": "spins opposed in none of the Fe–Fe pairs at 5.48 Å and all at 6.31 Å", "energy_meV_per_magnetic_atom": -0.1}, {"order": "parallel spins", "energy_meV_per_magnetic_atom": 0}, {"order": "spins opposed in 2/3 of the Fe–Fe pairs at 5.48 Å and none at 6.31 Å", "energy_meV_per_magnetic_atom": 0.9}, {"order": "spins opposed in 2/3 of the Fe–Fe pairs at 5.48 Å and all at 6.31 Å", "energy_meV_per_magnetic_atom": 1.0}]}, "structure": {"cell": {"a": 5.475, "c": 6.312}, "sites": [["Ag", "1a", 0, 0, 0], ["Fe", "1b", 0, 0, 0.5], ["Cr", "2d", "1/3", "2/3", 0.2261], ["O", "2d", "1/3", "2/3", 0.9751], ["O", "6i", 0.1667, 0.8333, 0.3087]], "relaxed_in": "r²SCAN+U (U = 2.5 eV on Fe and 1 eV on Cr)", "starting_structure": "a calculated one from the Alexandria database"}, "ground_state": {"method": "r²SCAN+U", "program": "dft", "energy_above_hull_meV_per_atom": 27}, "notes_on_the_results": {"notes": ["By their coarse meshes of k-points, the list's energies can be several meV off.", "The magnetic order is undecided, since the lowest states are too close to rank with confidence. One of them has opposed spins and no net moment, and the values are for another.", "No state is clearly lower than this one, of those found from five collinear starts. The list's distances and energies, per Fe, are from rougher runs with fewer k-points, on the structure relaxed from parallel spins. With the full k-points, and relaxed only where that promised a gain, the best other state lies 0.1 meV per Fe lower. That is so slight that parallel spins are shown by convention. In the rougher runs, an opposed order at +0.9 meV per Fe has a gap in r²SCAN+U that is 0.19 eV wider than parallel spins'. The list leaves out the state without moments, which lies at +2753."]}}